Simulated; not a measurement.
{"formula": "K2Cu(CO3)2", "space_group": "Fdd2", "property": "magnetic ordering temperature, exchange couplings and magnons", "method": {"name": "r²SCAN+U (U = 3 eV on Cu) fit to collinear orders' energies, with a classical Monte Carlo", "program": "The DFT code and UppASD 6.0.2", "known_error": "Our tests had too few crystals with such spins to give its error."}, "notes": ["The couplings are from the energies of collinear orders, with the relaxed crystal held. 13 runs were made, in cells of up to 44 atoms. The k-meshes have 16 to 32 points.", "Without a U, this fit gave KCuF₃ five times its measured temperature, so with spins on Cu its temperatures may be far too high.", "The Curie–Weiss temperature is much rougher than an ordering temperature, and can have the wrong sign where couplings compete.", "A coupling's neighbours are the number of such pairs that an atom of its first site has, on average.", "With the same couplings, quantum spins S would have mean-field and Curie–Weiss temperatures (S + 1)/S times as large as these classical ones.", "With a U the couplings and magnons may still be too strong. Classical spins order too low, which can hide that in the temperature.", "The remaining notes are on the crystal's structure and ground state.", "In our tests on ten oxides and oxychlorides of divalent Cu, the gap in r²SCAN with a U missed measured ones by 0.4 eV on average, and was from 1.0 too narrow to 0.4 too wide.", "r²SCAN+U can choose the wrong magnetic order, or give one to a crystal that really has none."], "values": {"curie_temperature_K": 6.5, "mean_field_temperature_K": 10, "curie_weiss_temperature_K": 10, "model_keeps_the_order": true, "magnon_bandwidth_meV": 11, "spin_wave_stiffness_meV_Å2": 18, "exchange_stiffness_pJ_per_m": 0.05, "mean_spins_with_what_they_induce_μB": {"Cu": 1.0}, "chief_couplings": [{"pair": "Cu–Cu", "distance_Å": 5.48, "neighbours": 4, "J_meV": 0.7}, {"pair": "Cu–Cu", "distance_Å": 6.11, "neighbours": 2, "J_meV": 0.0}, {"pair": "Cu–Cu", "distance_Å": 6.46, "neighbours": 4, "J_meV": -0.01}, {"pair": "Cu–Cu", "distance_Å": 6.98, "neighbours": 4, "J_meV": 0.0}, {"pair": "Cu–Cu", "distance_Å": 9.37, "neighbours": 4, "J_meV": -0.01}]}, "structure": {"cell": {"a": 11.38, "b": 17.725, "c": 6.112}, "sites": [["K", "16b", 0.0794, 0.2002, 0], ["Cu", "8a", 0, 0, 0.3085], ["C", "16b", 0.0813, 0.1268, 0.5099], ["O", "16b", 0.0607, 0.0888, 0.6793], ["O", "16b", 0.0818, 0.0958, 0.3166], ["O", "16b", 0.0997, 0.1996, 0.5169]], "relaxed_in": "r²SCAN+U (U = 3 eV on Cu)", "starting_structure": "a measured one from the Crystallography Open Database"}, "ground_state": {"method": "r²SCAN+U", "program": "dft", "energy_above_hull_meV_per_atom": 0, "magnetic_order": "ferromagnetic"}, "notes_on_the_results": {"notes": ["They are fitted to E = −Σ J e·e over pairs of unit vectors, so a positive J favours parallel spins. There are 5 couplings, out to 9.4 Å, which take in those of longer bonds. The fit has no separate term for one bond within that reach. The fit misses the energies by 0.00 meV per spin, where those energies span 2.8 meV per spin.", "All of one atom's couplings add up to: Cu +2.70 meV.", "In the model this order is stable against every small turn, so no spiral, canting or other order lies lower.", "The magnons are from linear spin-wave theory without anisotropy. Their stiffness is the geometric mean of three principal values that run from 5.4 to 51 meV Å²."]}, "run_times": {"this_property": ["r²SCAN+U single point, 2 runs (22 atoms, 32 k-points, spin-polarised): 27 to 28 s each on 4 vCPUs (AMD EPYC).", "r²SCAN+U single point, 11 runs (44 atoms, 16 k-points, spin-polarised): 21 to 31 s each on 16 vCPUs (AMD EPYC), summing to 4.9 min.", "UppASD, classical Heisenberg Monte Carlo temperature scan with the model's ground state and spin waves (2 spins and 18 couplings per cell, supercells of some thousands of spins): 34 s on 16 vCPUs (AMD EPYC).", "Together these used 91 vCPU-minutes."]}}